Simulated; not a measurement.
{"formula": "C7H5F2NO", "space_group": "P2_1", "property": "band gap under pressure", "method": {"name": "r²SCAN+rVV10, from cells of slightly less and more volume with the shape and atoms relaxed, at 0 K", "program": "dft", "known_error": "In our tests of r²SCAN on nine mostly stiff crystals without moments, the gap's dE/d ln V was on average 1.0 eV from the measured one and its dE/dP 7 meV per GPa, though a soft crystal's error per GPa can be many times that."}, "notes": ["Its molecules, chains or layers are only weakly bound to one another, so the modulus, and any slope per GPa, is rough.", "The remaining notes are on the crystal's structure and ground state.", "In a crystal of molecules, the gap in r²SCAN+rVV10 was typically 35 to 45% narrower than by G₀W₀ in our tests."], "values": {"gap_slope_with_pressure_meV_per_GPa": -181, "gap_slope_with_log_volume_eV": 2.42, "least_direct_gap_slope_with_log_volume_eV": 1.94, "hydrostatic_bulk_modulus_GPa": 13.3}, "structure": {"cell": {"a": 4.421, "b": 8.45, "c": 8.301, "beta": 98.02}, "sites": [["C", "2a", 0.0661, 0, 0.2399], ["C", "2a", 0.0965, 0.4495, 0.3696], ["C", "2a", 0.0992, 0.7134, 0.2501], ["C", "2a", 0.1427, 0.164, 0.865], ["C", "2a", 0.1507, 0.9079, 0.7452], ["C", "2a", 0.2146, 0.6006, 0.365], ["C", "2a", 0.272, 0.0155, 0.8637], ["H", "2a", 0.1983, 0.3674, 0.4615], ["H", "2a", 0.2114, 0.105, 0.2364], ["H", "2a", 0.2471, 0.79, 0.7439], ["H", "2a", 0.4604, 0.8788, 0.257], ["H", "2a", 0.4619, 0.9861, 0.9556], ["O", "2a", 0.2118, 0.5094, 0.7633], ["N", "2a", 0.2287, 0.8648, 0.249], ["F", "2a", 0.2493, 0.2651, 0.9849], ["F", "2a", 0.4566, 0.6433, 0.473]], "relaxed_in": "r²SCAN+rVV10", "starting_structure": "a measured one from the Crystallography Open Database"}, "ground_state": {"method": "r²SCAN+rVV10", "program": "dft", "energy_above_hull_meV_per_atom": 311, "band_gap_eV": 3.97, "magnetic_order": "none"}, "notes_on_the_results": {"notes": ["With 2% less and more volume (steps of 0.02 in ln V), and the shape and atoms relaxed, the pressure changes by +0.29 and −0.25 GPa, which is a bulk modulus of 13.3 GPa. Each 1% of volume changes a by 0.21%, b by 0.19% and c by 0.63%, and the angles too.", "The r²SCAN+rVV10 gap changes by −49 meV when squeezed and by +48 meV when stretched, so dE/d ln V is 2.42 eV and dE/dP is −181.0 meV per GPa.", "The least direct gap changes by −40 meV when squeezed and by +38 meV when stretched, so its dE/d ln V is 1.94 eV and its dE/dP is −145.3 meV per GPa.", "The remaining notes are on the crystal's structure and ground state.", "Its volume ends 7% smaller and its cell's c ends 7% shorter than in the measured structure from which it began. The calculation leaves out thermal and zero-point expansion."]}, "run_times": {"this_property": ["r²SCAN+rVV10 relaxation in a fixed cell, 9 runs (32 atoms, 144 k-points): from 29 s (3 steps) to 70 s (8 steps) on 16 vCPUs (Intel Xeon), summing to 7.1 min.", "r²SCAN+rVV10 single point with band energies, 3 runs (32 atoms, 45 k-points, bands at 63 k-points): 14 to 36 s each on 16 vCPUs (Intel Xeon), summing to 65 s.", "Together these used 2.2 vCPU-hours."]}}